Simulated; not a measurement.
{"formula": "Y3Mg3RhCuGa", "space_group": "P-6", "property": "plasma frequency and Fermi velocity", "method": {"name": "r²SCAN", "program": "The DFT code and BoltzTraP2 26.3.1", "known_error": "In our tests on 28 metals, its plasma frequencies missed the measured ones by 13% in the median and were mostly too high, most of all in the magnets Fe and FeSn, at 1.7 and 2.6 times the measured."}, "notes": ["BoltzTraP2 interpolated the bands from 312 irreducible k-points. The sums over the Fermi surface are at 300 K, without spin–orbit coupling. The plasma frequency is Drude's, unscreened. All electrons are taken to have one mean free path λ, which isn't calculated. Correlations that make electrons heavier are left out."], "values": {"plasma_frequency_eV": 3.45, "rms_fermi_velocity_1e5_m_per_s": 3.65, "resistivity_times_mean_free_path_1e-16_ohm_m2": 17.1, "lowest_plasma_frequency_eV": 2.75, "highest_plasma_frequency_eV": 4.54, "resistivity_times_mean_free_path_along_best_axis_1e-16_ohm_m2": 9.85, "resistivity_times_mean_free_path_along_worst_axis_1e-16_ohm_m2": 26.9}, "structure": {"cell": {"a": 7.534, "c": 3.945}, "sites": [["Y", "3j", 0.3145, 0.0722, 0], ["Mg", "3k", 0.0887, 0.6614, 0.5], ["Rh", "1b", 0, 0, 0.5], ["Cu", "1c", "1/3", "2/3", 0], ["Ga", "1f", "2/3", "1/3", 0.5]], "relaxed_in": "r²SCAN", "starting_structure": "a calculated one from the Open Quantum Materials Database"}, "ground_state": {"method": "r²SCAN", "program": "dft", "energy_above_hull_meV_per_atom": 17, "magnetic_order": "none"}, "notes_on_the_results": {"notes": ["The plasma frequency is 2.75 eV in the ab plane and 4.54 along c, with a root mean square of 3.45. On their own k-mesh, these sums have 0.74 states per eV and atom at the Fermi level.", "The resistivity times λ is 26.9 × 10⁻¹⁶ Ω m² in the ab plane and 9.85 along c, with a harmonic mean of 17.1."]}, "run_times": {"this_property": ["r²SCAN single point with band energies (9 atoms, 270 k-points, bands at 56 k-points): 23 s on 4 vCPUs (AMD EPYC).", "r²SCAN single point with band energies, 4 runs (9 atoms, 270 k-points): from 11 s (bands at 126 k-points) to 21 s (bands at 320 k-points) on 16 vCPUs (AMD EPYC), summing to 64 s.", "BoltzTraP2, band interpolation and Boltzmann transport, 3 runs (9 atoms, 6 bands): from 3 s (56 irreducible k-points) to 5 s (312 irreducible k-points) on 4 vCPUs (AMD EPYC), summing to 11 s.", "Together these used 19 vCPU-minutes."]}}